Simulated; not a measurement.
{"formula": "BaCr2PaO8", "space_group": "P-1", "property": "orbital make-up of the electronic states", "method": {"name": "r²SCAN+U (U = 1 eV on Cr), with Löwdin's projections of the states", "program": "our DFT code", "known_error": "In our tests on eleven compounds of Cr to Ni, VASP's U, which acts on other orbitals than our DFT code's, gave the d states 1 to 9 points more of the valence edge, in one made the lowest empty state another band's, and moved the d states' centre up by up to 0.4 eV and the anion's p down by up to 0.6 in the five where those were compared, while another choice of orbitals often changes a share by 10 to 60% of itself."}, "notes": ["Our DFT code projects the states on free atoms' orbitals, made orthogonal by Löwdin's method, and our own script averages over energy, so counts and shares are approximate.", "A shell's centre is the mean energy of the middle 80% of its filled states, over all its element's atoms, and its marks are the means around their 10% and 90% points. Its count includes its share of the bonds, so a formally empty shell has one too.", "What a shell has below the lowest energy that is counted, as in the 2s bands of N, O and F, is left out, so its count can be short.", "Energies are from the valence-band top, and states are counted down to −12 eV, or −17 for Ba 5p. A shell may have gaps between its marks, so its centre is a mean and needn't be a level. Weight in a distant band can pull a mark far out, and the centre too.", "The U lowers the filled states of the shell that it acts on and raises the empty ones, so these figures depend on its size.", "In reality the 5f states of Pa are much changed by spin–orbit coupling and by correlation, which are left out, so their figures are only a rough guide.", "The shares of the highest filled and the lowest empty state are means over any states that are degenerate with them. Those within 0.3 eV can differ, since a flatter band nearby can outweigh that state.", "The rest of the states lies in shells that aren't named, such as most elements' outer s, or in no orbital, as between the atoms. Most metals' empty p shells aren't projected on, so their neighbours' counts and shares take in part of that weight.", "The empty d shell of Ba is projected on for the shares, and not for the counts.", "The d shells of Ba and Pa are wide enough to take in part of the neighbours' states, so their weight in the filled states can be too high.", "These states are calculated without spin–orbit coupling, which would split Ba 5p.", "The remaining notes are on the crystal's structure and ground state.", "Few compounds of Pa have been made, so a missing competing phase is likelier than usual.", "r²SCAN+U can choose the wrong magnetic order, or give one to a crystal that really has none.", "With a U, an order of the d orbitals can distort a crystal far more than it really does."], "caution": "The crystal's structure or ground state is in some doubt; see the notes after the results.", "structure": {"cell": {"a": 5.692, "b": 9.333, "c": 9.466, "alpha": 63.25, "beta": 73.26, "gamma": 73.42}, "sites": [["Ba", "2i", 0.1854, 0.7182, 0.7782], ["Cr", "2i", 0.1431, 0.199, 0.5287], ["Cr", "2i", 0.394, 0.2919, 0.9637], ["Pa", "1a", 0, 0, 0], ["Pa", "1h", 0.5, 0.5, 0.5], ["O", "2i", 0.11, 0.0737, 0.7277], ["O", "2i", 0.1314, 0.6583, 0.5105], ["O", "2i", 0.1987, 0.1122, 0.4055], ["O", "2i", 0.2118, 0.1404, 0.0187], ["O", "2i", 0.2454, 0.4157, 0.0568], ["O", "2i", 0.2973, 0.8014, 0.9972], ["O", "2i", 0.379, 0.3082, 0.4775], ["O", "2i", 0.409, 0.4104, 0.7517]], "relaxed_in": "r²SCAN+U (U = 1 eV on Cr)", "starting_structure": "a calculated one from the Alexandria database"}, "values": {"filled_shells": {"Ba 5p": {"electrons_per_atom": 5.9, "centre_eV": -12.23, "lower_mark_eV": -12.3, "upper_mark_eV": -11.7}, "Cr 3d": {"electrons_per_atom": 3.9, "centre_eV": -4.32, "lower_mark_eV": -5.8, "upper_mark_eV": -0.3}, "Pa 6d": {"electrons_per_atom": 1.6, "centre_eV": -4.85, "lower_mark_eV": -6.1, "upper_mark_eV": -2.6}, "Pa 5f": {"electrons_per_atom": 1.5, "centre_eV": -3.73, "lower_mark_eV": -4.9, "upper_mark_eV": -1.4}, "O 2p": {"electrons_per_atom": 4.7, "centre_eV": -3.89, "lower_mark_eV": -5.7, "upper_mark_eV": -2.3}}, "shares_within_0.3_eV_of_the_valence_band_top_percent": {"Cr 3d": 46, "O 2p": 43, "Pa 5f": 5, "Pa 6d": 2, "Ba 5d": 1, "the rest": 4}, "shares_within_0.3_eV_of_the_conduction_band_bottom_percent": {"Cr 3d": 52, "O 2p": 36, "Pa 5f": 6, "Pa 6d": 2, "Ba 5d": 1, "the rest": 4}, "shares_of_the_highest_filled_state_percent": {"O 2p": 48, "Cr 3d": 45, "Pa 5f": 2, "Ba 5d": 1, "Pa 6d": 1, "the rest": 3}, "shares_of_the_lowest_empty_state_percent": {"Cr 3d": 50, "O 2p": 34, "Pa 5f": 10, "the rest": 6}, "other_spins_edge_below_the_valence_band_top_eV": 2.1, "other_spins_edge_above_the_conduction_band_bottom_eV": 0.74, "top_and_bottom_have_opposite_spins": false}, "ground_state": {"method": "r²SCAN+U", "program": "our DFT code", "energy_above_hull_meV_per_atom": 196, "magnetic_order": "ferromagnetic"}, "notes_on_the_results": {"notes": ["The highest energy at which Ba 5p holds most of the states is −12.12 eV, and the next band begins 5.80 eV above that.", "The remaining notes are on the crystal's structure and ground state.", "The crystal's relaxation began in space group P-3m1 with 12 atoms in the primitive cell, and didn't keep that symmetry.", "The electrons with a U may settle in several states, and this is the lowest that a search found in this cell.", "In our tests on oxides of tetravalent or pentavalent Cr, so narrow a gap in r²SCAN with a U was typically a quarter of HSE06's. So it may be several times too narrow, though the only one that we could set against measurement was too wide."]}, "run_times": {"this_property": ["Our DFT code, r²SCAN+U single point with density of states, 2 runs (24 atoms, 96 k-points, 539-point k-mesh for the density of states, spin-polarised): 3.2 to 4.5 min each on 16 vCPUs (AMD EPYC).", "Of these, the runs added for the analysis of the shells (methods run: r²SCAN+U) used 72 vCPU-minutes.", "Of these, the runs added for the analysis of the band edges (methods run: r²SCAN+U) used 52 vCPU-minutes.", "A calculation may also rest on runs that weren't added for it."]}}